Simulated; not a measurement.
{"formula": "Li4Ge3SiO10", "space_group": "P1", "property": "spin–orbit splittings at the band edges", "method": {"name": "r²SCAN with spin–orbit coupling", "program": "dft", "known_error": "In our tests on 11 semiconductors with no atom heavier than tellurium, r²SCAN's split-off energies were typically 5% under the measured ones (in Carrier and Wei, arXiv:cond-mat/0403409), while its gaps are usually too narrow, and its spin splittings have had only one test against measurement (Sakano et al., arXiv:1205.3005)."}, "notes": ["The bands, and so the gap, were made self-consistent with spin–orbit coupling, with no atom moved.", "The remaining notes are on the crystal's structure and ground state.", "The gap in r²SCAN is typically 20 to 30% too narrow, by our tests."], "values": {"r²SCAN_gap_without_the_coupling_eV": 4.6, "r²SCAN_gap_with_the_coupling_eV": 4.6, "valence_top_at": "Γ", "conduction_bottom_at": "Γ", "valence_spin_splitting_meV": 0, "valence_spin_splitting_coefficient_α_eV_Å": "under 0.05", "conduction_spin_splitting_meV": 0, "conduction_spin_splitting_coefficient_α_eV_Å": "under 0.05"}, "structure": {"cell": {"a": 4.926, "b": 6.007, "c": 7.911, "alpha": 89.57, "beta": 72.11, "gamma": 89.92}, "sites": [["Li", "1a", 0, 0, 0], ["Li", "1a", 0.1092, 0.7079, 0.7738], ["Li", "1a", 0.4979, 0.703, 0.005], ["Li", "1a", 0.6097, 0.0005, 0.7787], ["Ge", "1a", 0.4052, 0.1905, 0.1867], ["Ge", "1a", 0.687, 0.5052, 0.6057], ["Ge", "1a", 0.9085, 0.5094, 0.1785], ["Si", "1a", 0.1875, 0.1961, 0.6072], ["O", "1a", 0.015, 0.0199, 0.7496], ["O", "1a", 0.0257, 0.4429, 0.6316], ["O", "1a", 0.2304, 0.1101, 0.4058], ["O", "1a", 0.2738, 0.4606, 0.1562], ["O", "1a", 0.3721, 0.0074, 0.032], ["O", "1a", 0.5027, 0.245, 0.6341], ["O", "1a", 0.5086, 0.6931, 0.7585], ["O", "1a", 0.7285, 0.6058, 0.3916], ["O", "1a", 0.7736, 0.2384, 0.1572], ["O", "1a", 0.8772, 0.6923, 0.0213]], "relaxed_in": "r²SCAN", "starting_structure": "a calculated one from the Alexandria database"}, "ground_state": {"method": "r²SCAN", "program": "dft", "energy_above_hull_meV_per_atom": 17, "magnetic_order": "none"}, "notes_on_the_results": {"notes": ["Without the coupling, neither edge is a threefold level that lies clear of the other bands, so no split-off energy is given.", "Spins at the valence edge: the band's two branches lie within 1 meV of each other. Near Γ they have no splitting that is linear in k, or one with a coefficient under 0.05 eV Å. The fit gives about 0.011, which is too small to be resolved here.", "Spins at the conduction edge: the band's two branches lie within 1 meV of each other. Near Γ they have no splitting that is linear in k, or one with a coefficient under 0.05 eV Å. The fit gives about 0.005, which is too small to be resolved here."]}, "run_times": {"this_property": ["r²SCAN+SOC single point with band energies (18 atoms, 48 k-points, with a search for the band edges over many further k-points): 46 s on 16 vCPUs (AMD EPYC)."]}}